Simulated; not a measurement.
{"formula": "Ag2CuCdCl6", "space_group": "P1", "property": "electric field gradients and quadrupole couplings", "method": {"name": "r²SCAN+U (U = 3 eV on Cu)", "program": "dft", "known_error": "In our tests on 74 crystals, none a known magnet or with a U, 83 quadrupole couplings lay typically 10% from the measured ones, but small ones can be far off, and in four salts with nearly degenerate d orbitals Fe's Mössbauer splittings were mostly 1.6 to 3 times too large."}, "notes": ["The gradients are for atoms at rest. Vzz is the tensor's principal value of largest size. A coupling is the size of eQVzz/h, for the isotope's tabulated quadrupole moment Q (Stone, IAEA, INDC(NDS)-0833, 2021). A site's number counts its element's sites in the structure's order.", "The gradients are those of the magnetic state, whose order, uneven filling of the orbitals or slight distortion can give a site a gradient or an asymmetry that the structure's symmetry forbids. Where it makes a site's atoms differ, the largest is given. An NQR line leaves out the hyperfine field of that order, which would split it.", "The remaining notes are on the crystal's structure and ground state.", "In our tests on five chlorides and bromides, the gap in r²SCAN with a U was up to 1.5 eV too narrow.", "r²SCAN+U can choose the wrong magnetic order, or give one to a crystal that really has none.", "Where Cu is beyond divalent, the gap and the moments can be false: r²SCAN with a U gave both to LaCuO₃, whose films are paramagnetic metals (Wang et al., arXiv:2504.07369, 2025)."], "caution": "Some of these results are doubtful; see the notes after them.", "structure": {"cell": {"a": 6.559, "b": 6.604, "c": 6.802, "alpha": 62.59, "beta": 90.09, "gamma": 63.69}, "sites": [["Ag", "1a", 0, 0, 0], ["Ag", "1a", 0.4824, 0.0213, 0.5029], ["Cu", "1a", 0.1996, 0.5793, 0.6312], ["Cd", "1a", 0.7012, 0.5773, 0.1369], ["Cl", "1a", 0.0935, 0.4689, 0.384], ["Cl", "1a", 0.3031, 0.7134, 0.8557], ["Cl", "1a", 0.421, 0.7239, 0.3879], ["Cl", "1a", 0.5909, 0.0555, 0.8753], ["Cl", "1a", 0.8134, 0.1008, 0.3472], ["Cl", "1a", 0.9662, 0.4552, 0.8551]], "relaxed_in": "r²SCAN+U (U = 3 eV on Cu)", "starting_structure": "a calculated one from the Alexandria database"}, "values": {"sites": {"Ag1": {"Vzz_1e21_V_per_m2": 3.78, "asymmetry": 0.32}, "Ag2": {"Vzz_1e21_V_per_m2": 5.09, "asymmetry": 0.3}, "Cu": {"Vzz_1e21_V_per_m2": -13.6, "asymmetry": 0.01, "Vzz_axis": "at 89° to its shortest bond (to Cl)", "isotope": "63Cu", "quadrupole_coupling_size_MHz": 72.6, "highest_NQR_line_MHz": 36.3}, "Cd": {"Vzz_1e21_V_per_m2": -9.82, "asymmetry": 0.11}, "Cl1": {"Vzz_1e21_V_per_m2": 11.5, "asymmetry": 0.95, "isotope": "35Cl", "quadrupole_coupling_size_MHz": 22.8, "highest_NQR_line_MHz": 13.0}, "Cl2": {"Vzz_1e21_V_per_m2": 12.6, "asymmetry": 0.67, "isotope": "35Cl", "quadrupole_coupling_size_MHz": 24.9, "highest_NQR_line_MHz": 13.4}, "Cl3": {"Vzz_1e21_V_per_m2": 10.5, "asymmetry": 0.86, "isotope": "35Cl", "quadrupole_coupling_size_MHz": 20.7, "highest_NQR_line_MHz": 11.6}, "Cl4": {"Vzz_1e21_V_per_m2": -7.23, "asymmetry": 0.85, "isotope": "35Cl", "quadrupole_coupling_size_MHz": 14.3, "highest_NQR_line_MHz": 7.96}, "Cl5": {"Vzz_1e21_V_per_m2": 8.74, "asymmetry": 0.99, "isotope": "35Cl", "quadrupole_coupling_size_MHz": 17.3, "highest_NQR_line_MHz": 9.95}, "Cl6": {"Vzz_1e21_V_per_m2": 13.4, "asymmetry": 0.78, "isotope": "35Cl", "quadrupole_coupling_size_MHz": 26.6, "highest_NQR_line_MHz": 14.6}}}, "ground_state": {"method": "r²SCAN+U", "program": "dft", "energy_above_hull_meV_per_atom": 44, "magnetic_order": "antiferromagnetic"}, "notes_on_the_results": {"notes": ["By Löwdin's projections, Cu's d orbitals hold 9.45 electrons, and dxy + dx²−y² − (dxz + dyz)/2 − dz² is −0.50, with z along the axis of Vzz. These counts move charge from anions to cations, so they compare only between sites with like neighbours, and to about 0.03 electron. A positive imbalance makes Vzz more positive, but uneven p orbitals, which aren't counted, often outweigh it.", "Where the asymmetry is near 1, Vzz's sign and axis say little.", "The remaining notes are on the crystal's structure and ground state.", "The electrons with a U may settle in several states, and this is the lowest that a search found in this cell."]}, "run_times": {"this_property": ["r²SCAN+U single point with electric field gradients (20 atoms, 90 k-points, spin-polarised): 92 s on 16 vCPUs (Intel Xeon).", "r²SCAN+U single point (20 atoms, 90 k-points, spin-polarised): 2.8 min on 16 vCPUs (Intel Xeon).", "Together these used 69 vCPU-minutes."]}}